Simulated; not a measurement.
{"formula": "Co3O2F4", "space_group": "P2_1/c", "property": "altermagnetism and spin splitting", "method": {"name": "r²SCAN+U (U = 2.3 eV on Co)", "program": "dft", "known_error": "Its classing of a given order agreed with a second analysis for all 137 antiferromagnets in our tests, and r²SCAN overstated the largest splitting by 40% in the one metal that we set against photoemission (Yang et al., arXiv:2405.12575)."}, "notes": ["These values belong to the calculated collinear order, which may well not be the real one, and another order would have others.", "The remaining notes are on the crystal's structure and ground state.", "In our tests on five chlorides and bromides, the gap in r²SCAN with a U was up to 1.5 eV too narrow. We have tested no fluoride, whose gap may be several eV too narrow.", "r²SCAN+U can choose the wrong magnetic order, or give one to a crystal that really has none."], "values": {"is_altermagnet": true, "largest_spin_moment_within_a_sphere_μB": 2.8, "wave_type": "d", "mean_splitting_in_the_top_1_eV_of_filled_states_eV": 0.036, "mean_splitting_in_the_bottom_1_eV_of_empty_states_eV": 0.024, "largest_splitting_in_those_filled_states_eV": 0.2, "is_clearly_below_other_sorts_of_order": null, "best_other_order_less_best_altermagnet_meV_per_magnetic_atom": 12}, "structure": {"cell": {"a": 4.547, "b": 4.616, "c": 10.301, "beta": 115.88}, "sites": [["Co", "2a", 0, 0, 0], ["Co", "4e", 0.2872, 0.0374, 0.3265], ["O", "4e", 0.033, 0.1831, 0.8336], ["F", "4e", 0.3029, 0.6865, -0.0004], ["F", "4e", 0.3832, 0.2262, 0.1692]], "relaxed_in": "r²SCAN+U (U = 2.3 eV on Co)", "starting_structure": "a calculated one from the Materials Project"}, "ground_state": {"method": "r²SCAN+U", "program": "dft", "energy_above_hull_meV_per_atom": 76, "magnetic_order": "antiferromagnetic", "kind_of_order_is_decided_in_this_method": false}, "notes_on_the_results": {"notes": ["In the calculated order, spins are parallel out to 3.26 Å, and opposed in all of the Co2–Co2 pairs at 3.32 Å and in all of the Co1–Co2 pairs at 3.39 Å. An element's sites are numbered as they come in the structure. The real crystal's pattern can be another.", "It is an altermagnet, of d-wave type. No translation or inversion takes one spin's atoms to the other's, but a twofold screw rotation does. So the two spins' bands are split, with a sign that changes across two surfaces through Γ. Of the orders that were searched, the best that isn't an altermagnet lies 12 meV per Co higher. That compares the best order of each sort on the structure and k-points of the search's rougher runs, and so leaves out what each gains by relaxing. An order that alternates from cell to cell is no altermagnet. For each of the 7 distinct ways to double the cell, the one that is most like this order was also run, with no atom moved from this order's own relaxed structure. The lowest of those, which alternates across the (001) planes, lies 17 meV per Co higher. The energy that is given for the best other order counts the lowest of the doubled cells too.", "The splittings leave out spin–orbit coupling, and are between each band and the same band of the other spin at its k-point. A mean splitting is over a mesh of 1,009 k-points that is skewed to keep off the planes where symmetry allows no splitting. The largest splitting found in the top 1 eV of the filled states is 0.20 eV, between −1.06 and −0.86 eV from the valence top, at a point near k = (0.3, 0.25, 0.19). Bands are paired in order of energy, which understates a splitting where they cross. Here k is in the reciprocal axes of the conventional cell."]}, "run_times": {"this_property": ["r²SCAN+U single point with band energies, 2 runs (18 atoms, 196 k-points, bands at 252 k-points, spin-polarised): 42 to 48 s each on 16 vCPUs (AMD EPYC).", "r²SCAN+U single point, 8 runs (spin-polarised): from 30 s (18 atoms, 128 k-points) to 1.7 min (36 atoms, 64 k-points) on 16 vCPUs, summing to 9.1 min.", "Together these used 2.8 vCPU-hours."]}}